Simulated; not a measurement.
{"formula": "LiCdPdF6", "space_group": "P4_2nm", "property": "band gap", "method": {"name": "HSE06, without phonons or spin–orbit coupling", "program": "dft", "known_error": "In our one test on a magnet of a 4d or 5d metal HSE06's gap was about 2 eV wider than the measured one, and in 44 magnetic insulators of 3d metals it missed by 0.7 eV on average."}, "notes": ["The least direct gap is taken within one spin.", "The remaining notes are on the crystal's structure and ground state.", "r²SCAN can choose the wrong magnetic order, or give one to a crystal that really has none."], "caution": "The crystal's structure or ground state is in some doubt; see the notes after the results.", "structure": {"cell": {"a": 4.794, "c": 10.004}, "sites": [["Li", "2a", 0, 0, 0], ["Cd", "2a", 0, 0, 0.3454], ["Pd", "2a", 0, 0, 0.6745], ["F", "4c", 0.1833, 0.1833, 0.8422], ["F", "4c", 0.2058, 0.2058, 0.5198], ["F", "4c", 0.2146, 0.2146, 0.1706]], "relaxed_in": "r²SCAN", "starting_structure": "a calculated one from the Alexandria database"}, "values": {"band_gap_eV": 2.4, "gap_type": "indirect", "valence_top_at": "X", "conduction_bottom_at": "A", "least_direct_gap_eV": 2.47, "least_direct_gap_at": "A", "sizes_of_the_largest_moments_within_atomic_spheres_μB": {"Pd": 0.62}}, "ground_state": {"method": "r²SCAN", "program": "dft", "energy_above_hull_meV_per_atom": 52, "band_gap_eV": 0.73, "magnetic_order": "ferromagnetic", "kind_of_order_is_decided_in_this_method": false}, "notes_on_the_results": {"notes": ["Both edges belong to the majority spin.", "The remaining notes are on the crystal's structure and ground state.", "The magnetic order is undecided, since the lowest states are too close to rank with confidence."]}, "run_times": {"this_property": ["HSE06 single point with band energies (18 atoms, 36 k-points, bands at 5 k-points, spin-polarised): 2.3 min on 16 vCPUs (Intel Xeon)."]}}